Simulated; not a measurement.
{"formula": "Ba4SbP2", "space_group": "I-42d", "property": "band gap", "method": {"name": "HSE06, without phonons or spin–orbit coupling", "program": "dft", "known_error": "In our tests HSE06 closed several narrow gaps, of up to 0.3 eV, and an optical one of 0.75 eV. A zero can also be false where the real crystal has a lower symmetry."}, "caution": "Some of these results are doubtful; see the notes after them.", "structure": {"cell": {"a": 10, "c": 9.927}, "sites": [["Ba", "16e", 0.0737, 0.1728, 0.3136], ["Sb", "4a", 0, 0, 0], ["P", "8d", 0.3747, 0.25, 0.125]], "relaxed_in": "r²SCAN+rVV10", "starting_structure": "a calculated one from the Alexandria database"}, "values": {"band_gap_eV": 0.0, "sizes_of_the_largest_moments_within_atomic_spheres_μB": {"Sb": 0.24, "P": 0.2}}, "ground_state": {"method": "r²SCAN+rVV10", "program": "dft", "energy_above_hull_meV_per_atom": 85, "band_gap_eV": 0.0, "band_gap_with_spin_orbit_eV": 0.0, "magnetic_order": "ferromagnetic", "kind_of_order_is_decided_in_this_method": false}, "notes_on_the_results": {"notes": ["It isn't counted as a half-metal in HSE06: the majority spin has a gap of 1.71 eV, but the Fermi level lies at or beyond its lower edge.", "HSE06's run for the gap ends with other moments than the ground state's: the net moment per formula unit goes from 0.55 to 0.90 μB.", "The remaining notes are on the crystal's structure and ground state.", "The magnetic order is undecided, since the lowest states are too close to rank with confidence. DFT often gives a metal weak moments that the real one lacks, so this one's may not be real.", "The moments vanish in a run with spin–orbit coupling, so the magnetic order that is given may exist only without it."]}, "run_times": {"this_property": ["HSE06 single point with band energies (14 atoms, 32 k-points, bands at 5 k-points, spin-polarised): 72 s on 16 vCPUs (AMD EPYC)."]}}